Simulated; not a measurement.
{"formula": "AgHg3Cl8", "space_group": "P-1", "property": "effective masses", "method": {"name": "r²SCAN+rVV10 without spin–orbit coupling or phonons, as the bare bands' conductivity masses, averaged over each edge's carriers at 300 K", "program": "The DFT code and BoltzTraP2 26.3.1"}, "notes": ["A carrier's mass is the harmonic mean over directions.", "The distance to the next band is the least at one k-point, among the states within 0.1 eV of the edge.", "The moments are held in their order, which a real crystal may have lost at 300 K. Another order, even of nearly the same energy, can halve or double a heavy mass.", "Values are capped at 50 mₑ. A heavier mass is only rough, and the interpolation's noise can make it far too light.", "The remaining notes are on the crystal's structure and ground state.", "Without a U, the gap in r²SCAN+rVV10 of a compound with moments on an open d shell can be several times too narrow.", "r²SCAN+rVV10 can choose the wrong magnetic order, or give one to a crystal that really has none."], "caution": "Some of these results are doubtful; see the notes after them.", "values": {"electron_mass_mₑ": 19, "electron_masses_by_direction_mₑ": {"at 10° from [1−10]": 10, "at 6° from [110]": 17, "normal to the ab plane": "over 50"}, "electron_mass_within_layers_mₑ": 20, "electron_density_of_states_mass_mₑ": 12, "effective_density_of_conduction_states_at_300_K_per_cm3": 9.9e+20, "distance_to_the_next_conduction_band_of_its_spin_eV": 1.62, "hole_mass_mₑ": 7.5, "hole_masses_by_direction_mₑ": {"at 16° from b": 4.4, "at 21° from a": 6.2, "at 2° from the normal to the ab plane": "over 50"}, "hole_mass_within_layers_mₑ": 7.1, "hole_density_of_states_mass_mₑ": 7.5, "effective_density_of_valence_states_at_300_K_per_cm3": 5.2e+20, "distance_to_the_next_valence_band_of_its_spin_eV": 0.21}, "structure": {"cell": {"a": 7.09, "b": 7.588, "c": 7.389, "alpha": 119.84, "beta": 109.33, "gamma": 95.06}, "sites": [["Ag", "1a", 0, 0, 0], ["Hg", "1c", 0, 0.5, 0], ["Hg", "1f", 0.5, 0, 0.5], ["Hg", "1h", 0.5, 0.5, 0.5], ["Cl", "2i", 0.2434, 0.785, -0.0073], ["Cl", "2i", 0.2337, 0.2498, -0.0152], ["Cl", "2i", 0.2297, 0.7737, 0.4856], ["Cl", "2i", 0.2542, 0.2894, 0.5213]], "relaxed_in": "r²SCAN+rVV10", "starting_structure": "a calculated one from the Alexandria database"}, "ground_state": {"method": "r²SCAN+rVV10", "program": "dft", "energy_above_hull_meV_per_atom": 18, "magnetic_order": "antiferromagnetic"}, "notes_on_the_results": {"notes": ["Electrons: 10.5 mₑ at 10° from [1−10], 17.4 at 6° from [110] and 530 normal to the ab plane, with a harmonic mean of 19.4. Within the layers the mass runs from 13.3 mₑ at 14° from b to 37.6 at 11° from [111], with a harmonic mean of 19.6. Their density-of-states mass, with all bands and valleys, is 11.6 mₑ. At the edge's own wavevector, the next band of its spin lies 2.18 eV higher. Among the states within 0.1 eV of the edge, that vertical distance falls to about 1.62 eV.", "Holes: 4.44 mₑ at 16° from b, 6.20 at 21° from a and 84 at 2° from the normal to the ab plane, with a harmonic mean of 7.53. Within the layers the mass runs from 4.53 mₑ at 4° from b to 16.2 at 20° from [111], with a harmonic mean of 7.08. Their density-of-states mass, with all bands and valleys, is 7.52 mₑ. At the edge's own wavevector, the next band of its spin lies 0.46 eV lower. Among the states within 0.1 eV of the edge, that vertical distance falls to about 0.21 eV.", "The gap of these bands, 0.67 eV, is well under HSE06's, 1.64, so their edges may be other states than the real ones, or have other shapes.", "The magnetic cell is twice as large as the crystal's primitive cell. That folds the bands, so the next band can be the same one, brought from another wavevector."], "on_the_method": {"known_error": "We have no test on magnets or on bands as narrow as its electrons' and holes', whose masses depend strongly on the functional, and whose real carriers often hop as small polarons."}}, "run_times": {"this_property": ["r²SCAN+rVV10 single point with band energies, 5 runs (24 atoms, 75 k-points, spin-polarised): from 38 s (bands at 1 k-point) to 2.5 min (bands at 320 k-points) on 16 vCPUs, summing to 6.9 min.", "BoltzTraP2, band interpolation and Boltzmann transport (24 atoms, 10 bands, 303 irreducible k-points): 3 s on 4 vCPUs (Intel Xeon).", "Together these used 1.8 vCPU-hours."]}}